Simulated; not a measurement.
{"material": "amorphous Sn₀.₉Si₀.₁O₂ on InGaAs₂", "family": "amorphous insulators on silicon, germanium and other cubic channels", "design": {"channel": "InGaAs2", "host": "Sn", "guest": "Si", "share": 0.1, "nitrogen": 0}, "what": "one cell of amorphous Sn₀.₉Si₀.₁O₂", "formula": "Sn33O74Si4", "method": "Quenched from the melt with the learned potential PET-MAD, which also gave the vibrations, and relaxed with its cell in r²SCAN (our DFT code). The gap with vibrations is from one snapshot, so its difference from the gap at rest is noisy. A gap is at Γ. It passes over one filled level for every 20 anions, and up to as many empty ones that are spread over fewer than ten atoms. The optical permittivity is from r²SCAN in VASP.", "check_against_measurements": {"summary": "This method failed its check, against internal photoemission from one group on 12 channels and photoemission from seven groups on silicon. Between channels, a change in the insulator's conduction edge over the channel's valence edge was 0.68 eV off (root mean square), where 0.5 was allowed and predicting no change gives 0.70. A change of insulator was 0.69 eV off for electrons, against 0.64, and 0.87 for holes, against 0.92. Without silica, both were about twice as far off as predicting no change. Against internal photoemission, the conduction edges of insulators other than silica lay 0.5 eV too low on silicon, on average, and 0.5 eV too high on germanium. Barriers for holes were 0.7 eV too high on average, and Al₂O₃'s and HfO₂'s on silicon 0.9 to 2.3 eV too high. Nine of the alloy channels weren't compared, SiGe among them. The channel's gap, which the barrier for electrons subtracts, is unchecked, as are the density, the permittivity and the bonds.", "properties": {}}, "caveats": ["By our own rule, a cell is partly crystallised if its cations' strongest Bragg peak is over half a perfect crystal's. Glassy ones have 0.15 to 0.4 of it, and some lie between.", "The hybrid's gaps of these glasses can miss those of real films by about 2 eV either way. Silica's is 9.9 eV against a measured 8.9 (Afanas'ev and Stesmans, 2000)."], "quench_ps": 14.7, "partly_crystallised": false, "density_g_cm3": 5.358, "optical_permittivity_zz": 3.64, "gap_ev": {"r2scan": 1.564, "hse06": 2.617, "dielectric_dependent_pbe0": 3.589, "dielectric_dependent_pbe0_with_vibrations": 3.414}, "cations": {"Si": {"anions_around": 4.0, "median_bond_angstrom": 1.624}, "Sn": {"anions_around": 5.333, "median_bond_angstrom": 2.044}}, "largest_force_left_ev_angstrom": 0.049, "structure_from_learned_potential": {"lattice_angstrom": [[11.666, 0.0, 0.0], [0.0, 11.666, 0.0], [0.0, 0.0, 11.666]], "sites_fractional": [["O", 0.401, 0.3787, 0.321], ["O", 0.6963, 0.1021, 0.8032], ["O", 0.0195, 0.1407, 0.8864], ["Sn", 0.3986, 0.4083, 0.5624], ["O", 0.9403, 0.7535, 0.2863], ["Sn", 0.1106, 0.7556, 0.7921], ["Sn", 0.6737, 0.2252, 0.2386], ["O", 0.6291, 0.0624, 0.0288], ["O", 0.4416, 0.2799, 0.6861], ["O", 0.1116, 0.1883, 0.4081], ["O", 0.8707, 0.2641, 0.4757], ["O", 0.318, 0.5202, 0.1528], ["O", 0.1241, 0.2889, 0.0763], ["O", 0.5445, 0.4748, 0.622], ["O", 0.9202, 0.0093, 0.4505], ["Sn", 0.4157, 0.7104, 0.8606], ["Sn", 0.457, 0.0212, 0.3079], ["Sn", 0.8761, 0.0797, 0.8061], ["O", 0.9021, 0.7771, 0.538], ["Sn", 0.6765, 0.2237, 0.9667], ["O", 0.6745, 0.8643, 0.7535], ["Sn", 0.949, 0.1384, 0.3495], ["Sn", 0.5728, 0.1717, 0.7042], ["Sn", 0.6534, 0.5805, 0.5456], ["O", 0.9316, 0.715, 0.7813], ["O", 0.0714, 0.5691, 0.7119], ["O", 0.1011, 0.0587, 0.6352], ["O", 0.1098, 0.8714, 0.4104], ["Sn", 0.8093, 0.7515, 0.1674], ["O", 0.9366, 0.2919, 0.27], ["O", 0.4501, 0.8335, 0.72], ["O", 0.4992, 0.0222, 0.6217], ["Si", 0.4253, 0.9719, 0.7348], ["O", 0.8162, 0.9787, 0.939], ["O", 0.8989, 0.943, 0.6962], ["O", 0.0338, 0.0614, 0.2241], ["Sn", 0.1522, 0.4181, 0.7319], ["O", 0.1037, 0.9172, 0.85], ["Sn", 0.2745, 0.242, 0.3329], ["O", 0.3245, 0.2488, 0.1562], ["O", 0.1126, 0.4028, 0.8938], ["Si", 0.5921, 0.6038, 0.2699], ["O", 0.428, 0.951, 0.1597], ["O", 0.2454, 0.6812, 0.2985], ["O", 0.1534, 0.8321, 0.1376], ["Sn", 0.2171, 0.679, 0.1125], ["Sn", 0.8063, 0.7918, 0.6849], ["Sn", 0.7862, 0.0198, 0.1133], ["Si", 0.8203, 0.269, 0.6093], ["O", 0.2957, 0.2822, 0.504], ["O", 0.2711, 0.6944, 0.7829], ["O", 0.3547, 0.352, 0.9765], ["Sn", 0.642, 0.9512, 0.8923], ["O", 0.0894, 0.5619, 0.1329], ["Sn", 0.901, 0.5394, 0.7201], ["Sn", 0.4433, 0.3932, 0.1441], ["O", 0.5792, 0.2953, 0.8477], ["O", 0.7533, 0.6206, 0.6868], ["O", 0.5619, 0.9317, 0.4006], ["O", 0.2529, 0.144, 0.9517], ["O", 0.5097, 0.7144, 0.246], ["O", 0.905, 0.1844, 0.6756], ["O", 0.5415, 0.8122, 0.9425], ["O", 0.5791, 0.2928, 0.0982], ["Sn", 0.0478, 0.8957, 0.2476], ["Sn", 0.2123, 0.7433, 0.4745], ["O", 0.9344, 0.415, 0.0721], ["O", 0.4875, 0.5561, 0.8749], ["O", 0.9006, 0.4755, 0.8743], ["O", 0.4945, 0.0362, 0.8369], ["O", 0.0693, 0.3669, 0.5934], ["Sn", 0.504, 0.8126, 0.1121], ["O", 0.3622, 0.7302, 0.0307], ["Sn", 0.1677, 0.0732, 0.8161], ["Sn", 0.0502, 0.4039, 0.1983], ["O", 0.2971, 0.0067, 0.731], ["O", 0.8232, 0.4013, 0.6502], ["O", 0.1097, 0.675, 0.9509], ["O", 0.6798, 0.8634, 0.1278], ["O", 0.7268, 0.6419, 0.2659], ["O", 0.1765, 0.3897, 0.3113], ["O", 0.9004, 0.8987, 0.1437], ["Sn", 0.2922, 0.5205, 0.3257], ["O", 0.101, 0.6161, 0.47], ["O", 0.3251, 0.545, 0.4892], ["Sn", 0.1398, 0.2134, 0.5738], ["O", 0.5656, 0.5633, 0.4005], ["Sn", 0.016, 0.9267, 0.5601], ["O", 0.5624, 0.5107, 0.1722], ["O", 0.8298, 0.2465, 0.8873], ["O", 0.9564, 0.5104, 0.312], ["O", 0.6457, 0.7527, 0.5533], ["O", 0.8149, 0.5473, 0.4763], ["Sn", 0.977, 0.574, 0.994], ["Sn", 0.4418, 0.4, 0.8268], ["Sn", 0.9802, 0.3067, 0.9436], ["Sn", 0.8456, 0.4025, 0.3777], ["O", 0.6941, 0.3668, 0.3237], ["Si", 0.2554, 0.2537, 0.0312], ["O", 0.1941, 0.237, 0.7364], ["O", 0.1293, 0.8082, 0.6233], ["O", 0.3185, 0.4561, 0.7159], ["O", 0.6872, 0.2289, 0.5962], ["O", 0.36, 0.8173, 0.484], ["O", 0.7857, 0.2012, 0.1004], ["Sn", 0.5125, 0.8546, 0.5409], ["O", 0.8432, 0.6656, 0.0307], ["O", 0.5289, 0.1718, 0.2997], ["Sn", 0.9457, 0.6531, 0.4211], ["O", 0.7789, 0.0882, 0.28], ["O", 0.308, 0.0794, 0.3538]]}, "structure_after_r2scan": {"lattice_angstrom": [[11.42, -0.282, 0.038], [-0.282, 11.704, -0.347], [0.038, -0.347, 12.105]], "sites_fractional": [["O", 0.4081, 0.3658, 0.3263], ["O", 0.6827, 0.1024, 0.8036], ["O", 0.0128, 0.1341, 0.8827], ["Sn", 0.381, 0.4121, 0.589], ["O", 0.9503, 0.7581, 0.2846], ["Sn", 0.1082, 0.7579, 0.7916], ["Sn", 0.6915, 0.2196, 0.2279], ["O", 0.6267, 0.0507, 0.0224], ["O", 0.4416, 0.2992, 0.702], ["O", 0.1133, 0.1916, 0.421], ["O", 0.8747, 0.2571, 0.4726], ["O", 0.3396, 0.5194, 0.1806], ["O", 0.1228, 0.2867, 0.0733], ["O", 0.5404, 0.4789, 0.6045], ["O", 0.9478, 0.9909, 0.4167], ["Sn", 0.3979, 0.6913, 0.8929], ["Sn", 0.458, 0.0266, 0.3064], ["Sn", 0.8653, 0.0854, 0.7942], ["O", 0.8878, 0.7881, 0.5232], ["Sn", 0.674, 0.2123, 0.9675], ["O", 0.6557, 0.846, 0.7497], ["Sn", 0.9579, 0.1381, 0.3431], ["Sn", 0.5822, 0.202, 0.709], ["Sn", 0.6421, 0.583, 0.5254], ["O", 0.9231, 0.7348, 0.7578], ["O", 0.0713, 0.5755, 0.7248], ["O", 0.0949, 0.0595, 0.6327], ["O", 0.1229, 0.8621, 0.4224], ["Sn", 0.822, 0.7554, 0.1681], ["O", 0.9461, 0.29, 0.2708], ["O", 0.4173, 0.864, 0.6555], ["O", 0.5156, 0.0623, 0.6346], ["Si", 0.423, 0.9917, 0.7144], ["O", 0.8103, 0.9763, 0.9216], ["O", 0.8805, 0.9551, 0.6758], ["O", 0.0664, 0.0678, 0.2312], ["Sn", 0.1346, 0.4212, 0.7426], ["O", 0.1094, 0.9226, 0.8421], ["Sn", 0.2682, 0.239, 0.3374], ["O", 0.3224, 0.24, 0.1606], ["O", 0.0814, 0.4144, 0.8973], ["Si", 0.5952, 0.61, 0.2638], ["O", 0.4358, 0.9477, 0.1629], ["O", 0.2119, 0.643, 0.3215], ["O", 0.1737, 0.8267, 0.1754], ["Sn", 0.2291, 0.6721, 0.1584], ["Sn", 0.7909, 0.7963, 0.6669], ["Sn", 0.7951, 0.009, 0.094], ["Si", 0.8387, 0.2828, 0.6066], ["O", 0.3121, 0.2688, 0.5099], ["O", 0.2852, 0.7251, 0.7874], ["O", 0.3532, 0.3484, 0.9947], ["Sn", 0.6252, 0.9436, 0.8803], ["O", 0.1048, 0.5539, 0.1144], ["Sn", 0.8924, 0.5609, 0.7235], ["Sn", 0.453, 0.3832, 0.1591], ["O", 0.5708, 0.2914, 0.8651], ["O", 0.7453, 0.6227, 0.6629], ["O", 0.5494, 0.9423, 0.4056], ["O", 0.251, 0.1401, 0.9527], ["O", 0.5126, 0.7138, 0.2348], ["O", 0.9074, 0.1968, 0.6771], ["O", 0.5367, 0.799, 0.9465], ["O", 0.5874, 0.282, 0.1024], ["Sn", 0.0592, 0.9058, 0.2692], ["Sn", 0.1984, 0.7266, 0.4887], ["O", 0.9322, 0.4103, 0.0712], ["O", 0.4791, 0.5477, 0.8968], ["O", 0.8693, 0.5001, 0.8671], ["O", 0.4691, 0.9946, 0.8403], ["O", 0.1045, 0.368, 0.5898], ["Sn", 0.5136, 0.8132, 0.1125], ["O", 0.3585, 0.7184, 0.0543], ["Sn", 0.1697, 0.0771, 0.8126], ["Sn", 0.0531, 0.4115, 0.1959], ["O", 0.3049, 0.0578, 0.7135], ["O", 0.8712, 0.4176, 0.6261], ["O", 0.096, 0.6845, 0.938], ["O", 0.6906, 0.8592, 0.1242], ["O", 0.7301, 0.6624, 0.2749], ["O", 0.1799, 0.3855, 0.306], ["O", 0.9156, 0.9044, 0.1434], ["Sn", 0.313, 0.5115, 0.3451], ["O", 0.062, 0.6171, 0.4947], ["O", 0.3054, 0.5307, 0.507], ["Sn", 0.1561, 0.2092, 0.5828], ["O", 0.5467, 0.5728, 0.385], ["Sn", 0.0156, 0.9228, 0.5531], ["O", 0.5802, 0.5047, 0.1718], ["O", 0.8257, 0.2507, 0.8851], ["O", 0.9567, 0.5121, 0.3059], ["O", 0.6402, 0.7551, 0.5377], ["O", 0.7995, 0.5453, 0.4571], ["Sn", 0.981, 0.5642, 0.9833], ["Sn", 0.4267, 0.3915, 0.8485], ["Sn", 0.98, 0.2887, 0.9592], ["Sn", 0.8584, 0.3966, 0.3838], ["O", 0.7073, 0.3609, 0.3179], ["Si", 0.2563, 0.2446, 0.0407], ["O", 0.1817, 0.2455, 0.75], ["O", 0.1298, 0.811, 0.6285], ["O", 0.3088, 0.4626, 0.7428], ["O", 0.6975, 0.2636, 0.6098], ["O", 0.3631, 0.7525, 0.4498], ["O", 0.7999, 0.1893, 0.0863], ["Sn", 0.4971, 0.8384, 0.5153], ["O", 0.8514, 0.6481, 0.0498], ["O", 0.5445, 0.17, 0.2946], ["Sn", 0.9289, 0.6589, 0.4096], ["O", 0.7923, 0.0858, 0.2628], ["O", 0.3058, 0.079, 0.3504]]}, "run_times": ["r²SCAN and HSE06 on the channel's crystal in our DFT code (8 atoms): 279 s on 16 vCPUs (AMD EPYC).", "melt, quench and vibrations of the glass with PET-MAD, 6 runs (111 atoms): 1,186 to 2,713 s each on 4 vCPUs (AMD EPYC, Intel Xeon).", "r²SCAN relaxation of the glass in our DFT code, 6 runs (111 atoms): 157 to 743 s each on 16 vCPUs (AMD EPYC, Intel Xeon).", "levels of the glass in our DFT code, once with HSE06 and twice with dielectric-dependent PBE0, 6 runs (111 atoms): 330 to 728 s each on 16 vCPUs (AMD EPYC, Intel Xeon).", "melt and quench of the insulator on the channel with PET-MAD, 10 runs (250 atoms): 795 to 1,594 s each on 16 vCPUs (AMD EPYC, Intel Xeon).", "r²SCAN relaxation of the stack in our DFT code, 10 runs (250 atoms): 312 to 698 s each on 16 vCPUs (AMD EPYC, Intel Xeon)."]}